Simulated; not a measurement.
{"film": "amorphous InGaZnO₄ of low density (5.53 g/cm³)", "defect": "one added H", "method": "Plane-wave PAW DFT in VASP 6.6.1, with the potentials In_d, Ga_d_GW, Zn, O and H, at 450 eV, in a periodic amorphous cell of about 72 metal atoms, made self-consistent at the one k-point (¼, ¼, ¼). Each run begins with a rough one in PBEsol, which in a charged cell gives a BRMIX warning, as it starts from neutral atoms. Every run is a single point at a structure that r²SCAN relaxed in our DFT code, in a cell that a learned potential had quenched. A defect's structure is a minimum from a search about one site. It needn't be the lowest there, nor its charge the stable one. The cell has one defect for about 100 O, and a uniform background cancels any charge. Its O are matched to the perfect film's by the least movement, which also names any vacant site, and a distance from the defect is from the nearest of that site and its H. The O K edge is the absorption of X-rays by one O's 1s electron, in the dipole approximation, as the mean of three polarisations. The cell is made self-consistent, without spin, with a whole 1s electron or half of one taken from that O and from the cell, in the meta-GGA r²SCAN or LAK. With that density held, the empty levels are found at four special k-points. A line's energy is its level, plus the cost in total energy of the whole hole in the same functional, plus one constant for each method, which puts crystalline ZnO's highest peak at 537.6 eV, the median of seven published spectra, which span 1.1 eV. Lines are Gaussians, 1 eV wide at half height, and there are no vibrations or excitations of a second electron. Everything is for 528 to 548 eV. The edge is where the cross-section first reaches 0.25 Mb, the mean energy is weighted by it, and a peak is a maximum that stands out by 3% of the highest. An initial-state shift is the depth of r²SCAN's 1s level with no hole, less the mean in the perfect cell. For that, the levels of the half of the atoms that lie furthest from the defect are aligned with the perfect cell's. The O is the hydroxyl's, or at a vacancy the one within 4 Å whose level the vacancy changes most, up or down. It's compared with the O at the same site of the perfect film. A film's spectrum would be the mean over all its O. The initial-state shifts aren't corrected for the charged defect's periodic images or background. In, Ga and Zn count as bonded to O within 2.65, 2.35 and 2.5 Å, and to H within 2.45, 2.2 and 2.25, and H to O within 1.3.", "film's_making": "The film is modelled by 8 cubic, periodic and stoichiometric cells of 168 atoms, with no surface and no hydrogen of their own. A learned potential cooled each from a melt, at 10 K/ps from 1,900 to 700 K, in a swollen box that it then released, which left it less dense, with wider voids. r²SCAN relaxed the cells to zero pressure, though a cube keeps a shear stress of about 1 GPa, and aged them: it put a vacancy (neutral, and +2) or a proton at each O, or a hydride beside each metal atom, relaxed, undid that and relaxed again, and kept any form that was over 0.04 eV lower with no O–O or metal–metal bond. A wider search can still find lower ones. A sputtered or ALD film isn't made so, and its structure may differ.", "known_errors": "At three sites in r²SCAN with a whole hole, a 3×3×3 mesh in place of the four k-points changed the cross-section by 1% on average, and moved the edge and peaks by at most 0.1 eV, though a faint peak can come or go. No larger cell was tried, and no second code has repeated a spectrum.", "lab_check": "Six measured peaks of crystalline β-Ga₂O₃, In₂O₃ and Mg(OH)₂ were compared with our nearest ones. On the scale that we had fixed beforehand, from the highest peaks of ZnO and MgO, r²SCAN's with a whole hole were 1.0 eV off on average, or 30% of the peaks' spacing, which misses our bar of 15%. That matched different peaks of MgO, so after seeing the spectra we set the scale here on ZnO alone. On it the miss is 0.5 eV (15%) with a whole hole in either functional, which is no fresh test. Half a hole does as well on the oxides, but gives no separate first peak in the hydroxide. The heights weren't checked, and we found no measured spectrum of a film like these or of a defect.", "series": "O K edges: added H atoms in amorphous InGaZnO₄ of low density (5.53 g/cm³)", "cell": {"name": "cell 6, site 78", "atoms_with_no_defect": "In24 Ga24 Zn24 O96", "side_Å": 13.27, "film's_density_g/cm³": 5.53}, "charge": "+1", "hydrogen_is": "a hydroxyl", "atoms_within_4_Å_of_the_defect_or_described_below,_by_their_numbers_in_this_cell,_xyz_in_Å": "H 168: 0.00 0.00 0.00; O 86: -0.60 0.03 0.78; O 123: 0.67 -0.50 -1.45; Ga 26: -0.86 -1.54 -1.61; Ga 27: 0.21 0.67 2.39; In 12: -2.53 0.74 0.46; Ga 46: 0.99 1.09 -2.43; O 77: -2.19 -0.29 -1.83; O 78: 2.03 0.70 2.06; O 142: -0.99 -2.99 -0.46; O 152: -0.22 2.45 2.17; O 162: -0.11 2.52 -2.15; In 6: 2.81 -1.12 -1.68; O 159: 1.40 -2.62 1.79; O 121: 1.80 3.07 -0.15; O 79: 2.78 1.00 -1.99; In 14: 3.21 1.56 0.15; O 92: 3.59 -0.50 0.24; O 157: -0.77 -0.23 3.60; In 19: 0.89 -3.69 0.15; O 141: -2.71 2.73 0.06; In 20: 2.92 -1.29 2.18; Ga 38: 0.67 3.70 1.08", "O": "atom 86", "is": "a hydroxyl's O", "neighbours_(and_how_many_O_each_metal_has)": "Ga at 1.91 Å (4 O), In at 2.08 Å (5 O); H at 0.989 Å", "from_the_defect_Å": 0.99, "in_the_perfect_film": "Ga at 1.88 Å (4 O), Ga at 1.98 Å (4 O), In at 2.04 Å (5 O)", "moved_from_there_Å": 0.29, "initial-state_shift_in_r²SCAN_eV": 1.04, "of_which_the_change_from_the_perfect_film_eV": 1.04, "absorption_in_the_perfect_film": {"cross-section_in_Mb_at_every_0.5_eV_from_528_eV": {"r²SCAN, whole hole": "0.00 0.00 0.00 0.00 0.00 0.02 0.08 0.20 0.33 0.45 0.52 0.67 0.94 1.06 0.93 0.75 0.62 0.59 0.68 0.76 0.83 0.81 0.75 0.73 0.69 0.65 0.62 0.51 0.39 0.32 0.29 0.30 0.31 0.35 0.43 0.44 0.41 0.38 0.35 0.32 0.32", "r²SCAN, half a hole": "0.00 0.00 0.00 0.00 0.01 0.03 0.09 0.17 0.31 0.44 0.52 0.61 0.84 1.04 1.01 0.85 0.71 0.67 0.69 0.78 0.88 0.91 0.97 1.02 0.97 0.93 0.85 0.68 0.51 0.41 0.38 0.36 0.37 0.44 0.50 0.50 0.48 0.44 0.39 0.37 0.38", "LAK, whole hole": "0.00 0.00 0.00 0.00 0.00 0.02 0.09 0.21 0.33 0.43 0.53 0.73 0.98 1.04 0.90 0.73 0.59 0.59 0.68 0.73 0.79 0.76 0.70 0.68 0.65 0.62 0.60 0.50 0.38 0.31 0.29 0.29 0.31 0.36 0.42 0.42 0.40 0.37 0.33 0.31 0.31"}, "peaks_in_eV_(and_Mb)": {"r²SCAN, whole hole": "534.4 (1.06), 538.1 (0.84), 545.3 (0.44)", "r²SCAN, half a hole": "534.6 (1.06), 539.5 (1.02), 545.2 (0.50)", "LAK, whole hole": "534.3 (1.05), 538.1 (0.79), 545.2 (0.43)"}, "edge_eV": {"r²SCAN, whole hole": 531.7, "r²SCAN, half a hole": 531.8, "LAK, whole hole": 531.68}, "mean_energy_eV": {"r²SCAN, whole hole": 538.67, "r²SCAN, half a hole": 539.01, "LAK, whole hole": 538.6}}, "absorption_with_the_defect": {"cross-section_in_Mb_at_every_0.5_eV_from_528_eV": {"r²SCAN, whole hole": "0.00 0.00 0.00 0.00 0.00 0.00 0.00 0.00 0.02 0.10 0.22 0.32 0.37 0.40 0.50 0.71 0.91 0.97 0.87 0.81 0.84 1.08 1.39 1.41 1.19 0.98 0.83 0.67 0.56 0.47 0.38 0.31 0.27 0.26 0.27 0.31 0.36 0.41 0.41 0.39 0.37", "r²SCAN, half a hole": "0.00 0.00 0.00 0.00 0.00 0.00 0.00 0.01 0.03 0.09 0.20 0.34 0.41 0.39 0.41 0.53 0.70 0.75 0.72 0.69 0.72 0.82 0.95 1.05 1.11 1.32 1.51 1.46 1.21 0.84 0.57 0.43 0.36 0.35 0.36 0.40 0.48 0.51 0.49 0.46 0.44", "LAK, whole hole": "0.00 0.00 0.00 0.00 0.00 0.00 0.00 0.00 0.02 0.10 0.20 0.29 0.35 0.40 0.53 0.75 0.95 1.01 0.88 0.79 0.80 1.02 1.33 1.40 1.16 0.91 0.78 0.66 0.56 0.47 0.38 0.32 0.28 0.26 0.26 0.30 0.35 0.39 0.39 0.38 0.37"}, "peaks_in_eV_(and_Mb)": {"r²SCAN, whole hole": "536.4 (0.97), 539.3 (1.44)", "r²SCAN, half a hole": "536.4 (0.75), 541.1 (1.52), 546.5 (0.51)", "LAK, whole hole": "536.4 (1.02), 539.3 (1.41)"}, "edge_eV": {"r²SCAN, whole hole": 533.14, "r²SCAN, half a hole": 533.18, "LAK, whole hole": 533.25}, "mean_energy_eV": {"r²SCAN, whole hole": 539.62, "r²SCAN, half a hole": 540.34, "LAK, whole hole": 539.59}}, "change_from_the_perfect_film_eV": {"edge": {"r²SCAN, whole hole": 1.44, "r²SCAN, half a hole": 1.38, "LAK, whole hole": 1.57}, "mean energy": {"r²SCAN, whole hole": 0.96, "r²SCAN, half a hole": 1.33, "LAK, whole hole": 0.99}}, "run_times": ["r²SCAN ground state, with core levels and field gradients, in VASP, 2 runs (168 to 169 atoms): 780 to 847 s each on 16 vCPUs (AMD EPYC, Intel Xeon).", "r²SCAN single point with a core hole, and its absorption at that density, in VASP, 2 runs (168 to 169 atoms): 2,599 to 5,414 s each on 16 vCPUs (AMD EPYC).", "r²SCAN single point with half a core hole, and its absorption at that density, in VASP, 2 runs (168 to 169 atoms): 1,908 to 1,973 s each on 16 vCPUs (AMD EPYC, Intel Xeon).", "LAK single point with a core hole, and its absorption at that density, in VASP, 2 runs (168 to 169 atoms): 1,808 to 2,056 s each on 16 vCPUs (AMD EPYC, Intel Xeon).", "LAK ground state, with core levels and field gradients, in VASP, 2 runs (168 to 169 atoms): 689 to 924 s each on 16 vCPUs (AMD EPYC, Intel Xeon)."]}